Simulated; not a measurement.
{"formula": "Na3Y3PtO8", "space_group": "R-3m", "property": "refractive index and optical absorption", "method": {"name": "r²SCAN by independent particles, moved to HSE06's gap, without excitons, local fields, phonons or spin–orbit coupling", "program": "dft", "known_error": "In our tests on 54 crystals with direct gaps over 1.2 eV, it missed the refractive index measured below the gap by 3% on average, while Abbe numbers were about a quarter too high, and absorption near the edge was often only half the measured."}, "notes": ["If p, d or f levels of Pt form a band edge, spin–orbit coupling mixes them, which can brighten a weak or forbidden transition, though not one that parity forbids, and can shrink the spread between polarisations.", "If this gap lies between the filled and the empty d levels of Pt, excitations within that shell can absorb light far below it.", "The onsets share the error of HSE06's gap. We have no test on such crystals, and in our tests on nine compounds of Pd, Pt or Ir without moments, none an oxide, fluoride or chloride, HSE06 missed the measured gap by 0.3 eV on average, either way.", "Coordinates of k are in the reciprocal axes of the conventional cell.", "The remaining notes are on the crystal's structure and ground state.", "In our tests on compounds of Rh, Ir, Pd, Pt or Au with oxygen or a halogen, the gap in r²SCAN was typically 30 to 50% narrower than HSE06's, which may itself be too wide.", "With spin–orbit coupling a gap in r²SCAN is usually too narrow, so it needn't be nearer the real one than the gap without."], "caution": "Some of these results are doubtful; see the notes after them.", "values": {"refractive_index_at_long_wavelengths": 1.9, "electronic_permittivity": 3.61, "refractive_index_at_589_nm": 1.94, "refractive_index_at_589_nm_by_polarisation": {"across c": 1.99, "along c": 1.83}, "birefringence_at_long_wavelengths": 0.143, "birefringence_at_589_nm": 0.157, "abbe_number": 30, "onset_of_direct_absorption_at_1_per_μm_eV": 4.13, "onset_above_band_gap_eV": 0.57, "onset_of_direct_absorption_at_10_per_μm_eV": 5.21, "direct_absorption_at_589_nm_per_μm": 0, "efficiency_of_an_ideal_solar_cell_0.5_μm_thick_by_direct_absorption_percent": 0.0}, "structure": {"cell": {"a": 6.661, "c": 16.358}, "sites": [["Na", "9d", 0.5, 0, 0.5], ["Y", "9e", 0.5, 0, 0], ["Pt", "3a", 0, 0, 0], ["O", "6c", 0, 0, 0.2633], ["O", "18h", 0.1526, 0.8474, 0.0678]], "relaxed_in": "r²SCAN", "starting_structure": "a calculated one from the Alexandria database"}, "ground_state": {"method": "r²SCAN", "program": "dft", "energy_above_hull_meV_per_atom": 71, "magnetic_order": "none"}, "notes_on_the_results": {"notes": ["Every transition is moved up by 1.31 eV, which makes the least direct gap 3.56 eV, as in HSE06. That is also its band gap.", "The transition across r²SCAN's least direct gap, at the zone-boundary point k = (0, 0.5, 1), is forbidden or nearly so: its Kane energy 2|p|²/m is under 0.01 eV. The first transition at that point whose mean Kane energy is 1 eV or more lies 2.44 eV higher.", "Direct absorption that is under 1 per μm, but can still matter in a thick piece, begins at the least direct gap of 3.56 eV.", "Some polarisation reaches 1 per μm at 4.12 eV, but from 4.70 to 5.00 eV none does, and only at 5.01 eV do they all. By axis, it is first reached at 4.12 eV across c and 5.00 eV along c. In between, the strongest absorption falls back to 0.32 per μm, at 4.88 eV.", "Up to 11 eV, the mean ε₂, smoothed by 0.1 eV, has peaks of 4.7 at 6.2 eV, 4.7 at 7.4 eV and 3.5 at 9.3 eV.", "Spin–orbit coupling, which is left out, narrows the least direct gap by 0.12 eV, and may move the onsets by as much.", "A weaker band lies below the main absorption, and the onset at 1 per μm may be either's."]}, "run_times": {"this_property": ["HSE06 single point with band energies (15 atoms, 50 k-points, bands at 2 k-points): 22 s on 16 vCPUs (Intel Xeon).", "r²SCAN single point with independent-particle optics (15 atoms, 108 k-points, 129 bands, k·p interpolation between the k-points): 77 s on 4 vCPUs (Intel Xeon).", "r²SCAN single point with independent-particle optics (15 atoms, 108 k-points, 1 k-point for the optics, 42 empty bands): 19 s on 4 vCPUs (Intel Xeon).", "Together these used 12 vCPU-minutes."]}}